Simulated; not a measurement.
{"series": "Guests put into the same voids of amorphous Ta₅₀Si₂₀N₃₀, in which only the guest changes", "guest": "Hf", "host": "amorphous Ta₅₀Si₂₀N₃₀", "what": "One extra Hf atom, put in turn into each cell's roomiest void and the roomiest that lies 4.5 Å or more from that, and the lowest way that was found out of the place in which it comes to rest. That can be the site of a host atom, which it has pushed away. These are single hops, often uphill or with neighbours moving too, and not a path across the film.", "method": "Plane-wave PAW DFT in our DFT code, in neutral cells at the host's own lattice, with a Gaussian smearing of 0.1 eV and no vibrational terms. r²SCAN relaxed the atoms to about 0.025 eV/Å, and ran climbing-image elastic bands to 0.06, at the one k-point (¼, ¼, ¼) and without the program's default test that a top has only one unstable direction. Its energies are single points with a search for lower electronic states, on a shifted 2×2×2 mesh, with a smooth cutoff centred on 510 eV, and are extrapolated to no smearing. PBEsol and RPBE have the same structures, scaled to the host's volume in that functional, with no relaxation or search of their own, so a very low barrier can come out negative. They start from r²SCAN's state, or for a foreign guest from V to Ni afresh, with a moment on it.", "search": "The learned potential PET-MAD-S 1.6 let the guest fall, up to six times, to any lower state that it found within 2 Å or behind a barrier under 0.3 eV. It then pulled it in up to 16 directions until it rested in a well 2 Å or more away, and relaxed up to six of those paths. r²SCAN ran up to four of the lowest. From r²SCAN's start, another learned potential then made bands to up to 32 points around the guest, and r²SCAN ran up to three of the lowest. Where r²SCAN met a lower start, both searches proposed again from there, for up to six rounds in all. r²SCAN's lowest band from the last start that moves the guest 1.8 Å or more is given, with any that ends in a well preferred. In 3 of the voids a like guest's result pointed to a much lower path or site, so its path, or its whole structure with this guest in its place, was tried too, with more rounds from any lower start. ", "definitions": "The solution energy is the cell's with the guest, less the host's and that of an atom of the guest's element. Where the host relaxed to a lower state once the guest was taken out, that state is the reference (host_settled_by_eV). The barrier is the path's top over its start, and the top over the element is the sum of those two. Any settling of the glass along the path counts in its top and end. Where the guest's resting place includes the chief moves of a still lower state, which the same cell reached once a guest was taken out in another run, that one is the reference (host_settled_in_another_run_by_eV). An element's reference is its crystal, relaxed in each functional: hexagonal close-packed Hf. A rate is (kT/h) exp(−barrier/kT), with that prefactor assumed, for a guest that is already at the start. It ignores the hop back, and so is no rate of diffusion. Neighbours lie within 0.45 Å of the sum of the two covalent radii. Charges and volumes are Bader's, and are null where the program warned of unstable basins at or beside the guest, and for Be, whose charges proved erratic. Moments are Hirshfeld's, and in a host that is otherwise no magnet a small one on the cell alone may be an artefact. atoms_near lists those within 3.6 Å of the guest, by their x, y and z from it in Å. band is at the one k-point, and gives each image's distance of the guest from its start in Å, and its energy in eV. Of the other bands, an unfinished one was usually stopped as too high, so its top is no saddle, and one to no well ends under 0.05 eV below its top. band's_warnings are the program's own codes. estimated_change_at_a_relaxed_volume_eV comes from the pressures and the bulk modulus, and isn't included in any value.", "lab_check": "This missed its check. It rests on three loose measurements of Cu's activation energy, with a mark of 25% on average. The last probably includes the energy of solution, and our mean top over the element is 58% under it. We found no value that we could use for amorphous Ta–N, Ta–Si–N, Ti–Si–N, W–N or a carbide. In 32 scored cases in metallic glasses the same barrier was on average 53% off, and too low in all. So these single hops' barriers and rates shouldn't be taken for those of long-range diffusion. No solution energy was checked.", "known_errors": "Sites differ, so in nitrides and carbides a case's mean solution energy has a standard error of about 0.24 eV (34% of its typical size), and its mean barrier one of 0.23 eV (18%). In other hosts those are 0.16 eV (26%) and 0.18 eV (16%). A missed path leaves a barrier too high, and a missed site leaves a solution energy too high and usually its barrier too low. A settling of the glass that no run exposed counts as binding, and leaves a solution energy too low. The later rounds of the search lowered the first round's top by over 0.1 eV in 161 of 791 voids. In 5% of hops the motion across the top is chiefly the host's, so the barrier of the guest's own step may differ. In 15 cases, a search twice as hard from another seed moved 90 solution energies by a mean of 0.24 eV (31% of their mean size): 22 down and 14 up by over 0.1 eV, and at worst by 2.0. It moved 88 barriers by a mean of 0.29 eV (22% of their mean size): 22 down and 24 up by over 0.1 eV, and at worst by 2.5. It moved those 15 cases' mean barriers by a mean of 0.16 eV (12% of their mean size). Going from the one k-point to the mesh moved 1309 barriers of voids and vacancies by a mean of 0.05 eV (5% of their mean size), and a 3×3×3 mesh then moved 16 voids' barriers by a mean of 0.02 eV (1% of their mean size). VASP's r²SCAN, on the same structures, differed from 23 barriers by a mean of 0.005 eV (0.5% of their mean size). The test of a top's order left 13 voids' barriers unchanged, 12 of them in metallic glasses. Three more, in trial cells of nitrides, gave no comparison, as the repeat found a lower start. No larger cell was tried.", "the_host": {"cells": "3 periodic cells with no surface, chosen from four or five for a low energy and no strong Bragg peak, though so small a cell can be partly ordered or demixed. Learned potentials quenched them from the melt (NEP89, under 1 GPa, at about 9, 30 and 100 K/ps), with springs to keep hot anions from pairing. The learned PET-MAD-S 1.6 annealed each briefly and kept whichever of 750 or more local disturbances, swaps of unlike atoms among them, lowered it, and r²SCAN relaxed it to about zero stress. Such a glass can still settle further, and a deposited film can be more porous, less pure or crystalline.", "atoms_in_a_cell": {"N": 33, "Si": 22, "Ta": 55}, "in_r²SCAN_without_spin": {"density_g_cm3": 12.28, "one_cell's_rough_bulk_modulus_GPa": 220, "states_at_the_Fermi_level_per_eV_and_atom": 0.37, "mean_Bader_charges_e": {"N": -1.72, "Si": -0.85, "Ta": 1.37}}}, "over_the_voids": {"solution_energy_eV": {"count": 6, "mean": {"r²SCAN": -0.88, "PBEsol": -0.98, "RPBE": -0.67}, "r²SCAN's_standard_error": 0.37, "methods'_agreement_beyond_0.05_eV": {"on_each_member's_sign": {"agree": 5, "disagree": 1}, "on_each_pair's_order": {"agree": 12, "disagree": 2, "too_close_to_tell": 1}}}, "barrier_eV": {"count": 6, "mean": {"r²SCAN": 2.17, "PBEsol": 2.2, "RPBE": 2.05}, "r²SCAN's_range": [3.57], "r²SCAN's_standard_error": 0.37, "methods'_agreement_beyond_0.05_eV": {"on_each_member's_sign": {"agree": 6, "disagree": 0}, "on_each_pair's_order": {"agree": 14, "disagree": 1}}}, "top_over_the_element_eV": {"count": 6, "mean": {"r²SCAN": 1.29, "PBEsol": 1.21, "RPBE": 1.38}, "r²SCAN's_standard_error": 0.21, "methods'_agreement_beyond_0.05_eV": {"on_each_member's_sign": {"agree": 6, "disagree": 0}, "on_each_pair's_order": {"agree": 12, "disagree": 2, "too_close_to_tell": 1}}}}, "voids": [{"cell": 1, "solution_energy_eV": {"PBEsol": -0.76, "RPBE": -0.52}, "barrier_eV": {"PBEsol": 1.01, "RPBE": 0.85}, "top_over_the_element_eV": {"PBEsol": 0.25, "RPBE": 0.33}, "end_over_start_eV": {"PBEsol": 0.91, "RPBE": 0.65}, "log10_of_the_hop's_rate_per_s": {"100 °C": {"r²SCAN": 0.9, "PBEsol": -0.8, "RPBE": 1.4, "spread": 2.2}, "400 °C": {"r²SCAN": 6.5, "PBEsol": 5.6, "RPBE": 6.8, "spread": 1.2}}, "in_r²SCAN": {"start's_distance_from_the_void_Å": 0.5, "at_the_start": {"neighbours": {"N": {"count": 2, "shortest_Å": 2.14, "mean_Å": 2.23}, "Si": {"count": 4, "shortest_Å": 2.53, "mean_Å": 2.73}, "Ta": {"count": 7, "shortest_Å": 2.83, "mean_Å": 3.08}}, "charge_e": 1.45, "volume_Å³": 13.4, "moment_μB": 0.0, "atoms_near": "N -0.35 1.66 1.29; N -0.85 1.85 -1.14; Si 0.20 -0.92 -2.35; Si -0.97 -2.16 1.20; Ta -1.15 0.29 2.57; Si 2.11 0.71 1.79; Si -2.77 -0.57 0.45; Ta 0.76 2.84 0.12; Ta -2.21 0.33 -1.97; Ta 2.64 0.27 -1.52; Ta -2.35 2.09 0.52; Ta 1.40 -1.83 2.22; N 1.88 2.28 -1.61; Ta 0.31 1.60 -2.98"}, "host_atoms_displaced_over_1_Å_at_the_start": {"Si": 1}, "rise_in_the_cell's_pressure_on_insertion_GPa": 2.69, "estimated_change_at_a_relaxed_volume_eV": {"solution_energy": -0.14, "barrier": 0.05}, "at_the_top": {"neighbours": {"N": {"count": 1, "shortest_Å": 2.87, "mean_Å": 2.87}, "Si": {"count": 7, "shortest_Å": 2.44, "mean_Å": 2.92}, "Ta": {"count": 7, "shortest_Å": 2.83, "mean_Å": 3.34}}, "charge_e": 1.29, "volume_Å³": 15.0, "moment_μB": 0.0, "atoms_near": "Si -0.20 0.36 -2.40; Si -1.15 -1.58 1.70; Ta 1.23 -0.91 2.38; N -0.62 2.53 1.21; Si 1.70 -2.38 -0.50; Si 1.81 1.63 1.76; Ta 2.34 1.35 -1.40; Ta -1.36 1.15 2.47; Si -3.00 0.52 0.49; Si 3.07 -0.34 0.49; Si -1.68 -2.77 -0.29; Ta -2.47 1.47 -1.81; N -1.29 3.14 -1.19"}, "moving_most_across_the_top": "the guest", "at_the_end": {"neighbours": {"Si": {"count": 6, "shortest_Å": 2.44, "mean_Å": 2.67}, "Ta": {"count": 6, "shortest_Å": 2.88, "mean_Å": 3.31}}, "charge_e": 1.29, "volume_Å³": 14.8, "moment_μB": 0.0}, "jump_Å": 2.02, "neighbours_left_behind": 8, "other_atoms_that_moved_over_1_Å": [], "band": [[0.0, 0.0], [0.0, 0.01], [0.2, 0.27], [0.5, 0.69], [1.0], [1.5, 0.93], [1.8, 0.8], [1.9, 0.75], [2.0, 0.84]], "band's_warnings": ["neb_end_point"], "other_bands'_tops_eV": ["2.10", "2.42"], "proposed_paths_that_gave_no_band": 1, "moved_with_spin": false, "rise_in_the_cell's_pressure_from_start_to_top_GPa": -0.55}}, {"cell": 1, "barrier_eV": {"PBEsol": 1.65, "RPBE": 1.27}, "end_over_start_eV": {"PBEsol": 0.97, "RPBE": 0.53}, "log10_of_the_hop's_rate_per_s": {"100 °C": {"r²SCAN": -8.0, "PBEsol": -9.4, "RPBE": -4.3, "spread": 5.1}, "400 °C": {"r²SCAN": 1.6, "PBEsol": 0.8, "RPBE": 3.6, "spread": 2.8}}, "in_r²SCAN": {"start's_distance_from_the_void_Å": 1.6, "at_the_start": {"neighbours": {"N": {"count": 3, "shortest_Å": 2.07, "mean_Å": 2.2}, "Si": {"count": 2, "shortest_Å": 2.73, "mean_Å": 2.83}, "Ta": {"count": 9, "shortest_Å": 2.84, "mean_Å": 3.11}}, "charge_e": 1.55, "volume_Å³": 13.2, "moment_μB": 0.0}, "host_atoms_displaced_over_1_Å_at_the_start": {"N": 1, "Si": 1, "Ta": 2}, "rise_in_the_cell's_pressure_on_insertion_GPa": 1.36, "estimated_change_at_a_relaxed_volume_eV": {"solution_energy": -0.03, "barrier": -0.15}, "at_the_top": {"neighbours": {"N": {"count": 1, "shortest_Å": 2.22, "mean_Å": 2.22}, "Si": {"count": 2, "shortest_Å": 2.74, "mean_Å": 2.8}, "Ta": {"count": 10, "shortest_Å": 2.89, "mean_Å": 3.26}}, "charge_e": 1.24, "volume_Å³": 16.0, "moment_μB": 0.0, "atoms_near": "N -1.07 1.81 -0.71; Si 2.55 0.09 0.98; Si -2.73 -0.45 0.74; Ta -0.72 0.96 -2.63; Ta -1.39 2.25 1.33; Ta 0.36 -2.08 2.08; Ta -1.57 -2.12 -1.45; N 0.62 2.78 1.25; Ta 0.99 1.11 2.76; N -0.68 -3.08 0.37; N -0.11 -0.56 3.21; Ta 0.74 3.07 -1.04; Ta 1.23 -3.02 -0.77; N 1.50 1.81 -2.56; Ta 3.06 1.14 -1.37; N -2.46 -0.25 -2.55"}, "moving_most_across_the_top": "the guest", "at_the_end": {"neighbours": {"N": {"count": 2, "shortest_Å": 2.36, "mean_Å": 2.4}, "Si": {"count": 2, "shortest_Å": 2.63, "mean_Å": 2.75}, "Ta": {"count": 11, "shortest_Å": 2.68, "mean_Å": 3.26}}, "charge_e": 1.22, "volume_Å³": 14.6, "moment_μB": 0.0}, "jump_Å": 2.01, "neighbours_left_behind": 6, "other_atoms_that_moved_over_1_Å": ["Ta 1.4", "N 1.3", "Ta 1.0"], "band": [[0.0, 0.0], [0.0, 0.09], [0.1, 0.51], [0.1, 0.64], [0.1, 0.7], [0.4, 0.96], [0.9, 1.54], [1.5, 1.14], [1.9, 0.99], [2.0, 0.81], [2.0, 0.43]], "other_bands'_tops_eV": ["2.05 (unfinished)", "2.06 (unfinished)", "2.06 (unfinished)", "5.09 (unfinished)"], "moved_with_spin": false, "rise_in_the_cell's_pressure_from_start_to_top_GPa": 1.71}}, {"cell": 2, "doubts": ["Some of these results are doubtful; see the notes after them."], "solution_energy_eV": {"r²SCAN": -0.92, "PBEsol": -0.85, "RPBE": -0.67}, "barrier_eV": {"r²SCAN": 2.44, "PBEsol": 2.46, "RPBE": 2.29}, "top_over_the_element_eV": {"r²SCAN": 1.52, "PBEsol": 1.61, "RPBE": 1.62}, "end_over_start_eV": {"r²SCAN": 2.33, "PBEsol": 2.34, "RPBE": 2.01}, "log10_of_the_hop's_rate_per_s": {"100 °C": {"r²SCAN": -20.1, "PBEsol": -20.3, "RPBE": -18.0, "spread": 2.3}, "400 °C": {"r²SCAN": -5.1, "PBEsol": -5.3, "RPBE": -4.0, "spread": 1.3}}, "in_r²SCAN": {"start's_distance_from_the_void_Å": 1.7, "at_the_start": {"neighbours": {"N": {"count": 4, "shortest_Å": 2.12, "mean_Å": 2.29}, "Si": {"count": 2, "shortest_Å": 2.67, "mean_Å": 2.69}, "Ta": {"count": 9, "shortest_Å": 2.88, "mean_Å": 3.21}}, "charge_e": 1.78, "volume_Å³": 12.5, "moment_μB": 0.0}, "host_atoms_displaced_over_1_Å_at_the_start": {"N": 1, "Si": 1}, "rise_in_the_cell's_pressure_on_insertion_GPa": 2.01, "estimated_change_at_a_relaxed_volume_eV": {"solution_energy": -0.09, "barrier": -0.02}, "at_the_top": {"neighbours": {"N": {"count": 5, "shortest_Å": 2.17, "mean_Å": 2.29}, "Si": {"count": 2, "shortest_Å": 2.64, "mean_Å": 2.79}, "Ta": {"count": 7, "shortest_Å": 2.9, "mean_Å": 3.13}}, "charge_e": 1.87, "volume_Å³": 12.2, "moment_μB": 0.0}, "moving_most_across_the_top": "N, 2.3 Å from the guest", "at_the_end": {"neighbours": {"N": {"count": 4, "shortest_Å": 2.02, "mean_Å": 2.27}, "Si": {"count": 1, "shortest_Å": 2.55, "mean_Å": 2.55}, "Ta": {"count": 11, "shortest_Å": 2.85, "mean_Å": 3.24}}, "charge_e": 1.73, "volume_Å³": 12.3, "moment_μB": 0.0}, "jump_Å": 3.85, "neighbours_left_behind": 11, "other_atoms_that_moved_over_1_Å": ["Ta 1.3"], "band": [[0.0, 0.0], [0.1, 0.44], [0.8, 1.29], [1.6, 1.74], [2.0, 2.34], [2.2, 2.59], [1.9, 1.94], [2.9, 2.37], [3.6, 2.18], [3.9, 2.4], [3.9, 2.34]], "band's_warnings": ["neb_end_point"], "other_bands'_tops_eV": ["5.78 (unfinished)"], "moved_with_spin": false, "rise_in_the_cell's_pressure_from_start_to_top_GPa": 0.27}, "notes_on_the_results": {"doubts": ["The motion across the top is chiefly that of other atoms, so the barrier of the hopping atom's own step may differ."]}}, {"cell": 2, "solution_energy_eV": {"PBEsol": -2.76, "RPBE": -2.05}, "barrier_eV": {"r²SCAN": 3.57, "PBEsol": 3.31, "RPBE": 3.26}, "top_over_the_element_eV": {"PBEsol": 0.55, "RPBE": 1.21}, "end_over_start_eV": {"r²SCAN": 3.49, "PBEsol": 3.23, "RPBE": 3.14}, "log10_of_the_hop's_rate_per_s": {"100 °C": {"r²SCAN": -35.4, "PBEsol": -31.8, "RPBE": -31.1, "spread": 4.3}, "400 °C": {"r²SCAN": -13.6, "PBEsol": -11.6, "RPBE": -11.2, "spread": 2.4}}, "host_settled_by_eV": {"r²SCAN": 0.21}, "in_r²SCAN": {"start's_distance_from_the_void_Å": 0.8, "at_the_start": {"neighbours": {"N": {"count": 4, "shortest_Å": 2.15, "mean_Å": 2.25}, "Si": {"count": 2, "shortest_Å": 2.68, "mean_Å": 2.74}, "Ta": {"count": 11, "shortest_Å": 2.98, "mean_Å": 3.22}}, "charge_e": 1.79, "volume_Å³": 12.2, "moment_μB": 0.0, "atoms_near": "N 1.43 1.47 0.65; N 1.01 -0.97 -1.66; N -0.06 -0.72 2.11; N -1.11 1.62 1.47; Si -1.68 0.72 -1.95; Si -2.66 -0.84 -0.28; Ta -0.97 -2.06 -1.93; Ta -0.87 -2.63 1.34; Ta 0.74 1.28 2.71; Ta 0.09 3.05 0.50; Ta -2.07 -0.11 2.31; Ta 1.83 -1.57 2.00; Ta 1.48 -2.72 -0.68; Ta -2.73 1.87 0.14; Ta 0.44 0.24 -3.29; Ta 2.38 2.15 -1.13"}, "host_atoms_displaced_over_1_Å_at_the_start": {"N": 2, "Si": 2, "Ta": 2}, "rise_in_the_cell's_pressure_on_insertion_GPa": 0.35, "estimated_change_at_a_relaxed_volume_eV": {"solution_energy": -0.06, "barrier": -0.14}, "at_the_top": {"neighbours": {"N": {"count": 4, "shortest_Å": 2.1, "mean_Å": 2.33}, "Si": {"count": 3, "shortest_Å": 2.75, "mean_Å": 2.85}, "Ta": {"count": 8, "shortest_Å": 2.87, "mean_Å": 3.27}}, "charge_e": 1.88, "volume_Å³": 12.8, "moment_μB": 0.0, "atoms_near": "N 0.44 -0.21 2.04; N 1.31 -0.74 -1.49; N 0.14 2.12 0.56; Si -2.45 -1.06 -0.68; Ta -0.43 -1.71 -2.26; Si -1.66 0.62 -2.26; N 0.13 -2.84 -0.59; Si 1.76 2.32 -0.09; Ta -0.65 1.59 2.38; Ta 3.07 -0.51 -0.40; Ta -1.62 2.71 -0.44; N 2.77 1.35 1.03; Ta 0.44 2.17 -2.45; Ta 2.41 -0.31 2.28; Ta -3.30 0.48 1.32; N -2.08 0.15 2.93"}, "moving_most_across_the_top": "N, 2.2 Å from the guest", "at_the_end": {"neighbours": {"N": {"count": 3, "shortest_Å": 2.1, "mean_Å": 2.16}, "Si": {"count": 3, "shortest_Å": 2.69, "mean_Å": 2.77}, "Ta": {"count": 7, "shortest_Å": 2.94, "mean_Å": 3.17}}, "charge_e": 1.82, "volume_Å³": 12.9, "moment_μB": 0.0}, "jump_Å": 2.4, "neighbours_left_behind": 10, "other_atoms_that_moved_over_1_Å": ["Ta 1.9", "Si 1.6", "Si 1.3", "N 1.2", "Ta 1.1", "N 1.1", "N 1.0"], "band": [[0.0, 0.0], [0.0, 0.5], [0.1, 0.86], [0.1, 2.31], [0.1, 2.32], [0.5, 2.54], [1.4, 2.16], [1.4, 2.25], [1.6, 1.98], [2.2, 3.61], [2.4, 3.44]], "other_bands'_tops_eV": ["5.52 (unfinished)", "6.64 (unfinished)"], "moved_with_spin": false, "rise_in_the_cell's_pressure_from_start_to_top_GPa": 0.78}}, {"cell": 3, "solution_energy_eV": {"r²SCAN": -0.83, "PBEsol": -1.11, "RPBE": -0.7}, "barrier_eV": {"r²SCAN": 2.19, "PBEsol": 2.2, "RPBE": 2.23}, "top_over_the_element_eV": {"r²SCAN": 1.36, "RPBE": 1.53}, "end_over_start_eV": {"r²SCAN": 0.02, "PBEsol": 0.15, "RPBE": 0.22}, "log10_of_the_hop's_rate_per_s": {"100 °C": {"r²SCAN": -16.7, "PBEsol": -16.8, "RPBE": -17.2, "spread": 0.5}, "400 °C": {"r²SCAN": -3.3, "PBEsol": -3.3, "RPBE": -3.5, "spread": 0.2}}, "in_r²SCAN": {"start's_distance_from_the_void_Å": 1.6, "at_the_start": {"neighbours": {"N": {"count": 3, "shortest_Å": 2.16, "mean_Å": 2.22}, "Si": {"count": 2, "shortest_Å": 2.59, "mean_Å": 2.59}, "Ta": {"count": 11, "shortest_Å": 2.96, "mean_Å": 3.25}}, "charge_e": 1.69, "volume_Å³": 12.4, "moment_μB": 0.0, "atoms_near": "N -2.07 0.51 0.35; N 0.59 0.25 2.14; N -0.74 -2.11 0.36; Si 0.69 1.40 -2.06; Si 2.37 -0.89 -0.55; Ta -1.88 1.89 -1.30; Ta -0.13 -1.76 2.38; Ta -1.48 1.01 2.38; Ta 0.35 -2.59 -1.43; Ta 1.38 2.21 1.78; Ta -2.68 -1.45 0.89; Ta -0.85 -0.29 -3.12; Ta 2.70 -0.38 1.83; N -2.14 -1.04 2.69"}, "host_atoms_displaced_over_1_Å_at_the_start": {"Si": 2}, "rise_in_the_cell's_pressure_on_insertion_GPa": 2.14, "estimated_change_at_a_relaxed_volume_eV": {"solution_energy": -0.1, "barrier": 0.03}, "at_the_top": {"neighbours": {"N": {"count": 3, "shortest_Å": 2.05, "mean_Å": 2.16}, "Si": {"count": 2, "shortest_Å": 2.68, "mean_Å": 2.72}, "Ta": {"count": 10, "shortest_Å": 2.76, "mean_Å": 3.2}}, "charge_e": 1.52, "volume_Å³": 12.7, "moment_μB": 0.0}, "moving_most_across_the_top": "Ta, 2.8 Å from the guest", "at_the_end": {"neighbours": {"N": {"count": 4, "shortest_Å": 2.08, "mean_Å": 2.26}, "Si": {"count": 1, "shortest_Å": 2.67, "mean_Å": 2.67}, "Ta": {"count": 10, "shortest_Å": 2.97, "mean_Å": 3.23}}, "charge_e": 1.89, "volume_Å³": 12.3, "moment_μB": 0.0}, "jump_Å": 2.64, "neighbours_left_behind": 8, "other_atoms_that_moved_over_1_Å": ["Ta 1.8"], "band": [[0.0, 0.0], [0.5, 0.77], [1.4, 1.77], [1.9, 2.01], [2.1, 2.09], [2.2, 2.24], [2.4, 1.57], [2.7, 0.41], [2.7, 0.15], [2.6, 0.09], [2.6, 0.15]], "band's_warnings": ["neb_end_point"], "other_bands'_tops_eV": ["3.46 (unfinished)", "3.68 (unfinished)", "3.95 (unfinished)", "4.73 (unfinished)"], "moved_with_spin": false, "rise_in_the_cell's_pressure_from_start_to_top_GPa": -0.33}}, {"cell": 3, "took_the_site_of_a_host_atom": "Si", "doubts": ["Some of these results are doubtful; see the notes after them."], "solution_energy_eV": {"r²SCAN": -0.79, "PBEsol": -0.29}, "barrier_eV": {"r²SCAN": 2.35, "PBEsol": 2.54, "RPBE": 2.38}, "top_over_the_element_eV": {"r²SCAN": 1.57, "PBEsol": 2.25, "RPBE": 1.85}, "end_over_start_eV": {"r²SCAN": 0.99, "PBEsol": 0.91, "RPBE": 1.14}, "log10_of_the_hop's_rate_per_s": {"100 °C": {"r²SCAN": -18.9, "PBEsol": -21.4, "RPBE": -19.3, "spread": 2.5}, "400 °C": {"r²SCAN": -4.5, "PBEsol": -5.9, "RPBE": -4.7, "spread": 1.4}}, "host_settled_in_another_run_by_eV": {"r²SCAN": 0.14}, "in_r²SCAN": {"start's_distance_from_the_void_Å": 1.8, "at_the_start": {"neighbours": {"N": {"count": 2, "shortest_Å": 2.13, "mean_Å": 2.23}, "Si": {"count": 3, "shortest_Å": 2.52, "mean_Å": 2.67}, "Ta": {"count": 10, "shortest_Å": 2.75, "mean_Å": 3.21}}, "charge_e": 1.38, "volume_Å³": 13.2, "moment_μB": 0.0}, "host_atoms_displaced_over_1_Å_at_the_start": {"N": 1, "Si": 2, "Ta": 2}, "rise_in_the_cell's_pressure_on_insertion_GPa": 3.13, "estimated_change_at_a_relaxed_volume_eV": {"solution_energy": -0.21, "barrier": -0.23}, "at_the_top": {"neighbours": {"N": {"count": 2, "shortest_Å": 2.01, "mean_Å": 2.12}, "Si": {"count": 3, "shortest_Å": 2.53, "mean_Å": 3.02}, "Ta": {"count": 8, "shortest_Å": 2.73, "mean_Å": 3.26}}, "charge_e": 1.54, "volume_Å³": 14.7, "moment_μB": 0.0}, "moving_most_across_the_top": "the guest", "at_the_end": {"neighbours": {"N": {"count": 5, "shortest_Å": 2.17, "mean_Å": 2.39}, "Si": {"count": 3, "shortest_Å": 2.63, "mean_Å": 2.69}, "Ta": {"count": 8, "shortest_Å": 2.96, "mean_Å": 3.25}}, "charge_e": 1.84, "volume_Å³": 12.1, "moment_μB": 0.0}, "jump_Å": 3.52, "neighbours_left_behind": 9, "other_atoms_that_moved_over_1_Å": ["Si 3.2"], "band": [[0.0, 0.0], [0.1, 0.8], [0.2, 1.41], [0.2, 1.24], [0.2, 1.62], [0.3, 0.71], [1.73], [2.0, 2.37], [2.9, 1.67], [3.3, 1.13], [3.5, 1.08]], "other_bands'_tops_eV": ["4.33"], "moved_with_spin": false, "rise_in_the_cell's_pressure_from_start_to_top_GPa": 1.43}, "notes_on_the_results": {"doubts": ["The guest was still finding lower places when its search ended, so fewer ways out of the last were tried."]}}], "run_times": ["a search for paths on the learned potential PET-MAD-S 1.6 (111 atoms): 5,005 s on 16 vCPUs (AMD EPYC).", "r²SCAN relaxations and elastic bands in our DFT code, for a guest in a void, 22 runs (111 atoms): 23 to 164 s each on one H100.", "searches for saddles and their ends with a learned potential, and not DFT, 11 runs (111 atoms): 21 to 193 s each on one shared H100.", "searches for lower electronic states, and single points in r²SCAN, PBEsol and RPBE, in our DFT code, 7 runs (110 to 111 atoms): 46 to 120 s each on one H100.", "a search for paths on the learned potential PET-MAD-S 1.6, 2 runs (111 atoms): 2,322 to 2,633 s each on 4 vCPUs (AMD EPYC).", "r²SCAN relaxation of an element's crystal in our DFT code (2 atoms): 15 s on 8 vCPUs (AMD EPYC).", "PBEsol relaxation of an element's crystal in our DFT code (2 atoms): 10 s on 8 vCPUs (AMD EPYC).", "RPBE relaxation of an element's crystal in our DFT code (2 atoms): 11 s on 8 vCPUs (AMD EPYC).", "searches for lower electronic states, and single points in r²SCAN, PBEsol and RPBE, in our DFT code, 3 runs (110 atoms): 40 to 50 s each on one H200."]}